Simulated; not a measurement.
{"formula": "La3YTi4O14", "space_group": "R-3m", "property": "surface energy and band edges", "of": {"face": "(0 0 0 1)", "terminations": ["3 O, with O at 0.20 Å beneath it as cut", "3 O, with YTi3 at 0.42 Å beneath it as cut"]}, "method": {"name": "r²SCAN on a slab", "program": "dft"}, "notes": ["The cut breaks 6.5 La–O (2.60 Å), 6.5 Ti–O (1.98 Å) and 2.2 Y–O (2.13 Å) bonds per nm², for the two new faces together.", "The slab's two sides differ, so its energy and stress are their means, and any pair of numbers is in the order of the terminations.", "The slab is bare and stoichiometric. A learned potential (PET-OMat) chose its cut.", "The remaining notes are on the crystal's structure and ground state.", "In a wide-gap oxide of Ti, V, Nb, Ta, Mo or W, the gap in r²SCAN is typically 0 to 15% below the measured edge of absorption, by our tests."], "caution": "Some of these results are doubtful; see the notes after them.", "structure": {"cell": {"a": 7.314, "c": 17.926}, "sites": [["La", "9d", 0.5, 0, 0.5], ["Y", "3a", 0, 0, 0], ["Ti", "3b", 0, 0, 0.5], ["Ti", "9e", 0.5, 0, 0], ["O", "6c", 0, 0, 0.1188], ["O", "18h", 0.1321, 0.8679, 0.441], ["O", "18h", 0.134, 0.866, 0.6902]], "relaxed_in": "r²SCAN", "starting_structure": "a calculated one from the Materials Project", "slab": {"atoms": 66, "thickness_A": 17.9, "surface_cell": {"a": 7.31, "b": 7.31, "gamma": 120.0}}}, "values": {"mean_surface_energy_J_per_m2": null, "ionisation_energy_eV": null, "electron_affinity_eV": null}, "ground_state": {"method": "r²SCAN", "program": "dft", "energy_above_hull_meV_per_atom": 50, "magnetic_order": "none"}, "notes_on_the_results": {"notes": ["As cut, the slab has an electric field inside, from a polar cut or from charge that passes between its sides, and it wasn't relaxed. Another termination of this face needn't have one. Such a field tilts a slab's levels, and makes its energy depend on its thickness. So its figures are unreliable, and none is given as a value."], "on_the_method": {"known_error": "None applies, since it gives no value."}}, "run_times": {"this_property": ["The learned potential PET-OMat, first guess at the structure, which DFT may not use (22 atoms): 15 s on 4 vCPUs (AMD EPYC).", "The learned potential PET-OMat, screening and relaxations of candidate slabs, 6 runs (at most 128 atoms): from 93 s (1 face) to 6.6 min (12 faces) on 16 vCPUs, summing to 18 min.", "r²SCAN single point, 21 runs: from 16 s (22 atoms, 66 k-points) to 5.2 min (110 atoms, 48 k-points, cell with vacuum) on 16 vCPUs, summing to 37 min.", "r²SCAN single point, 4 runs (176 atoms, 32 k-points, cell with vacuum): 7.5 to 8.2 min each on 32 vCPUs (AMD EPYC), summing to 31 min.", "r²SCAN single point, 5 runs (22 atoms): from 11 s (45 k-points) to 26 s (99 k-points) on 4 vCPUs (Intel Xeon), summing to 82 s.", "r²SCAN relaxation in a fixed cell, 2 runs (6 k-points, cell with vacuum): 45 s (66 atoms, 7 steps) and 2.2 min (110 atoms, 14 steps) on 16 vCPUs (AMD EPYC).", "r²SCAN single point with band energies (110 atoms, 6 k-points, bands at 17 k-points, cell with vacuum): 1.8 min on 16 vCPUs (AMD EPYC).", "r²SCAN single point with band energies (22 atoms, 3×3×3 k-mesh, bands at 1 k-point): 5 s on 4 vCPUs (Intel Xeon).", "HSE06 single point with band energies (22 atoms, 3×3×3 k-mesh, bands at 5 k-points): 31 s on 16 vCPUs (AMD EPYC).", "Together these used 33 vCPU-hours.", "These runs were for 9 cuts of its faces together."]}}